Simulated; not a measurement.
{"formula": "Sc2Pd3Ag3", "space_group": "P6_3/mmc", "property": "relaxed structure and formation energy", "method": {"name": "r²SCAN", "program": "dft", "known_error": "On alloys and other crystals with few anions or none in our tests, it missed measured formation enthalpies by 0.05 eV per atom and volumes by 1.5% on average. Its competing phases and elements may have used any of our builds. Put on one zero, their energies agreed within 0.13 meV per atom in nine of ten, but about one magnetic run in fifty ended in another state."}, "notes": ["A learned potential took the relaxation's first steps, and DFT finished it. No distortion of lower symmetry was looked for, except any that an order of spins or orbitals brings, so the crystal may be unstable against one.", "The hull is built from a list of measured and predicted phases of these elements, in the same method. Most of those were relaxed by a learned potential and then loosely by DFT, which in a few left the potential's cell as it was.", "In our tests the cohesive energies of 22 transition metals missed by 0.4 eV per atom on average, and a compound carries its elements' errors in proportion.", "The states at the Fermi level are averaged over about 0.1 eV.", "A label such as Sc1 counts that element's sites, in the structure's order.", "The formation energy is relative to hcp Sc (ferromagnetic in r²SCAN, unlike the real metal; the moments lower that metal by about 40 meV per Sc atom), fcc Pd (ferromagnetic in r²SCAN, unlike the real metal; the moments lower that metal by about 10 meV per Pd atom) and fcc Ag.", "Our list of phases has no other structure of this formula, so none was compared."], "structure": {"cell": {"a": 5.75, "c": 9.344}, "sites": [["Sc", "2a", 0, 0, 0], ["Sc", "2c", "1/3", "2/3", 0.25], ["Pd", "6g", 0.5, 0, 0], ["Ag", "6h", 0.8296, 0.6592, 0.25]], "relaxed_in": "r²SCAN", "before_relaxation": {"source": "a calculated one, made by putting other elements into a structure from the Materials Project or the Crystallography Open Database and relaxing it with the learned potential PET-OMat", "space_group": "P6_3/mmc", "cell": {"a": 5.782, "c": 9.477}, "sites": [["Sc", "2a", 0, 0, 0], ["Sc", "2c", "1/3", "2/3", 0.25], ["Pd", "6g", 0.5, 0, 0], ["Ag", "6h", 0.8299, 0.6598, 0.25]]}}, "values": {"formation_energy_eV_per_atom": -0.525, "energy_above_hull_meV_per_atom": 57, "cohesive_energy_eV_per_atom": 4.15, "band_gap_eV": 0.0, "states_at_fermi_level_per_eV_per_atom": 0.47, "unenhanced_sommerfeld_coefficient_mJ_per_K2_per_mol_of_atoms": 1.11, "density_g_per_cm3": 9.1, "volume_Å3_per_atom": 16.72, "magnetic_order": "none", "dimensions_of_bonding": 3, "is_polar": false, "nearest_neighbours_Å": {"Ag–Ag": 2.81, "Pd–Ag": 2.86, "Sc–Pd": 2.87}, "neighbours": {"Sc1": "6 Pd at 2.87 Å and 6 Ag at 2.89 Å [cuboctahedron]", "Sc2": "6 Pd at 2.87 Å and 6 Ag at 2.88 Å [anticuboctahedron]", "Pd": "4 Ag at 2.86 Å, 4 Sc at 2.87 Å and 4 Pd at 2.87 Å [cuboctahedron]", "Ag": "4 Ag (2 at 2.81 and 2 at 2.94 Å), 4 Pd at 2.86 Å and 4 Sc (2 at 2.88 and 2 at 2.89 Å) [anticuboctahedron]"}, "lowest_mixture_of_other_formulas": [{"formula": "Sc2Pd5Ag", "space_group": "Pbam", "share_of_atoms": 0.5, "formation_energy_eV_per_atom": -0.818, "structure_is_from": "Alexandria"}, {"formula": "ScAg4", "space_group": "I4/m", "share_of_atoms": 0.391, "formation_energy_eV_per_atom": -0.187, "structure_is_from": "the Materials Project"}, {"formula": "Sc3Pd4", "space_group": "R-3", "share_of_atoms": 0.109, "formation_energy_eV_per_atom": -0.918, "structure_is_by_analogy": true}], "energy_above_that_mixture_meV_per_atom": 57}, "notes_on_the_results": {"notes": ["No lower state came from starting with parallel or opposed spins."]}, "run_times": {"relaxation_and_ground_state": ["The learned potential PET-MAD, first guess at the structure, which DFT may not use (16 atoms): 18 s on 4 vCPUs (AMD EPYC).", "r²SCAN single point, 9 runs (16 atoms): from 9 s (144 k-points, light settings) to 65 s (144 k-points, spin-polarised, light settings) on 4 vCPUs, summing to 4.1 min.", "r²SCAN single point (32 atoms, 72 k-points, spin-polarised, light settings): 26 s on 16 vCPUs (AMD EPYC).", "r²SCAN single point (32 atoms, 72 k-points, spin-polarised, light settings): 5 s on one H100 GPU.", "r²SCAN relaxation (16 atoms, 196 k-points, 5 steps): 20 s on 4 vCPUs (Intel Xeon 6975P-C).", "r²SCAN single point with band energies (16 atoms, 245 k-points, bands at 90 k-points): 21 s on 16 vCPUs (AMD EPYC).", "Together these used 31 vCPU-minutes and 5 s of an H100."]}}